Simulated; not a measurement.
{"formula": "Pd4SnGe", "space_group": "Pnma", "property": "plasma frequency and Fermi velocity", "method": {"name": "r²SCAN", "program": "The DFT code and BoltzTraP2 26.3.1", "known_error": "In our tests on 28 metals, its plasma frequencies missed the measured ones by 13% in the median and were mostly too high, most of all in the magnets Fe and FeSn, at 1.7 and 2.6 times the measured."}, "notes": ["BoltzTraP2 interpolated the bands from 12616 irreducible k-points. The sums over the Fermi surface are at 300 K, without spin–orbit coupling. The plasma frequency is Drude's, unscreened. All electrons are taken to have one mean free path λ, which isn't calculated. Correlations that make electrons heavier are left out."], "structure": {"cell": {"a": 6.892, "b": 3.487, "c": 16.105}, "sites": [["Pd", "4c", 0.0107, 0.25, 0.0664], ["Pd", "4c", 0.0529, 0.25, 0.7931], ["Pd", "4c", 0.1295, 0.25, 0.5511], ["Pd", "4c", 0.1277, 0.25, 0.3452], ["Sn", "4c", 0.2578, 0.25, 0.1885], ["Ge", "4c", 0.2517, 0.25, 0.9436]], "relaxed_in": "r²SCAN", "starting_structure": "a calculated one from the Alexandria database"}, "values": {"plasma_frequency_eV": 4.29, "rms_fermi_velocity_1e5_m_per_s": 7.49, "resistivity_times_mean_free_path_1e-16_ohm_m2": 21.0, "lowest_plasma_frequency_eV": 3.97, "highest_plasma_frequency_eV": 4.82, "resistivity_times_mean_free_path_along_best_axis_1e-16_ohm_m2": 16.5, "resistivity_times_mean_free_path_along_worst_axis_1e-16_ohm_m2": 24.7}, "ground_state": {"method": "r²SCAN", "program": "dft", "energy_above_hull_meV_per_atom": 11, "magnetic_order": "none"}, "notes_on_the_results": {"notes": ["The plasma frequency is 4.82 eV along b, 4.01 along c and 3.97 along a, with a root mean square of 4.29. On their own k-mesh, these sums have 0.20 states per eV and atom at the Fermi level.", "The resistivity times λ is 16.5 × 10⁻¹⁶ Ω m² along b, 23.8 along c and 24.7 along a, with a harmonic mean of 21.0."]}, "run_times": {"this_property": ["r²SCAN single point with band energies, 51 runs (24 atoms, 120 k-points): from 17 s (bands at 51 k-points) to 4.3 min (bands at 486 k-points) on 16 vCPUs, summing to 2.2 h.", "BoltzTraP2, band interpolation and Boltzmann transport, 5 runs (24 atoms, 10 bands): from 6 s (270 irreducible k-points) to 23 s (1,710 irreducible k-points) on 4 vCPUs (AMD EPYC), summing to 53 s.", "BoltzTraP2, band interpolation and Boltzmann transport, 2 runs (24 atoms, 10 bands): 78 s (4,788 irreducible k-points) and 10 min (12,616 irreducible k-points) on 32 vCPUs (Intel Xeon).", "Together these used 41 vCPU-hours."]}}